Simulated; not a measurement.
{"formula": "HfTiCSb", "space_group": "P-6m2", "property": "electric field gradients and quadrupole couplings", "method": {"name": "r²SCAN", "program": "dft", "known_error": "In our tests on 74 crystals, 83 quadrupole couplings of various elements lay typically 10% from the measured ones, and within 25% four times in five, though small ones can be far off."}, "notes": ["The gradients are for atoms at rest. Vzz is the tensor's principal value of largest size. A coupling is the size of eQVzz/h, for the isotope's tabulated quadrupole moment Q (Stone, IAEA, INDC(NDS)-0833, 2021). A site's number counts its element's sites in the structure's order.", "Spin–orbit coupling is left out, which can move the gradients at and beside Hf and Sb. In our tests it moved some heavy elements' by next to nothing, and Bi's in Bi₂Se₃ by over half."], "caution": "Some of these results are doubtful; see the notes after them.", "values": {"sites": {"Hf": {"Vzz_1e21_V_per_m2": 9.91, "asymmetry": 0.0, "isotope": "177Hf", "quadrupole_coupling_size_MHz": 807, "highest_NQR_line_MHz": 173}, "Ti": {"Vzz_1e21_V_per_m2": 1.02, "asymmetry": 0.0, "isotope": "49Ti", "quadrupole_coupling_size_MHz": 6.09, "highest_NQR_line_MHz": 1.31}, "C": {"Vzz_1e21_V_per_m2": 0.15, "asymmetry": 0.0}, "Sb1": {"Vzz_1e21_V_per_m2": -23.4, "asymmetry": 0.0, "Vzz_axis": "along c", "isotope": "121Sb", "quadrupole_coupling_size_MHz": 308, "highest_NQR_line_MHz": 92.3}, "Sb2": {"Vzz_1e21_V_per_m2": -19.1, "asymmetry": 0.0, "Vzz_axis": "along c", "isotope": "121Sb", "quadrupole_coupling_size_MHz": 250, "highest_NQR_line_MHz": 75.1}}}, "structure": {"cell": {"a": 3.336, "c": 13.399}, "sites": [["Hf", "2g", 0, 0, 0.3292], ["Ti", "2h", "1/3", "2/3", 0.1591], ["C", "2i", "2/3", "1/3", 0.2393], ["Sb", "1a", 0, 0, 0], ["Sb", "1d", "1/3", "2/3", 0.5]], "relaxed_in": "r²SCAN", "starting_structure": "a calculated one from the Open Quantum Materials Database"}, "ground_state": {"method": "r²SCAN", "program": "dft", "energy_above_hull_meV_per_atom": 42, "magnetic_order": "none"}, "notes_on_the_results": {"notes": ["By Löwdin's projections, Sb1's p orbital along the axis of Vzz holds 1.38 electrons, and the two across it 1.13 each on average; Sb2's p orbital along the axis of Vzz holds 1.32 electrons, and the two across it 1.11 each on average. These counts move charge from anions to cations, so they compare only between sites with like neighbours, and to about 0.03 electron. In our tests such counts followed large changes of a gradient, but not always those of about 10%.", "At Hf, Ti and C, a coarser mesh of k-points may change the gradient by up to a quarter, or by 0.04 × 10²¹ V/m² where it is small."]}, "run_times": {"this_property": ["r²SCAN single point with electric field gradients (8 atoms, 3,456 k-points): 33 s on 16 vCPUs (Intel Xeon).", "r²SCAN single point with electric field gradients (8 atoms, 1,805 k-points): 41 s on 4 vCPUs (Intel Xeon).", "r²SCAN single point (8 atoms, 900 k-points): 36 s on 4 vCPUs (Intel Xeon).", "Together these used 14 vCPU-minutes."]}}